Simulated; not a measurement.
{"formula": "Pd3Bi2Se", "space_group": "C2/c", "property": "plasma frequency and Fermi velocity", "method": {"name": "r²SCAN", "program": "The DFT code and BoltzTraP2 26.3.1", "known_error": "In our tests on 28 metals, its plasma frequencies missed the measured ones by 13% in the median and were mostly too high, most of all in the magnets Fe and FeSn, at 1.7 and 2.6 times the measured."}, "notes": ["BoltzTraP2 interpolated the bands from 1842 irreducible k-points. The sums over the Fermi surface are at 300 K, without spin–orbit coupling. The plasma frequency is Drude's, unscreened. All electrons are taken to have one mean free path λ, which isn't calculated. Correlations that make electrons heavier are left out."], "structure": {"cell": {"a": 12.06, "b": 5.479, "c": 7.822, "beta": 108.8}, "sites": [["Pd", "4e", 0, 0.1763, 0.25], ["Pd", "8f", 0.1278, 0.4998, 0.0646], ["Bi", "8f", 0.1897, 0.0052, 0.0952], ["Se", "4e", 0, 0.6748, 0.25]], "relaxed_in": "r²SCAN", "starting_structure": "a calculated one from the Alexandria database"}, "values": {"plasma_frequency_eV": 3.46, "rms_fermi_velocity_1e5_m_per_s": 5.08, "resistivity_times_mean_free_path_1e-16_ohm_m2": 22.1, "lowest_plasma_frequency_eV": 2.6, "highest_plasma_frequency_eV": 4.19, "resistivity_times_mean_free_path_along_best_axis_1e-16_ohm_m2": 16.3, "resistivity_times_mean_free_path_along_worst_axis_1e-16_ohm_m2": 34.8}, "ground_state": {"method": "r²SCAN", "program": "dft", "energy_above_hull_meV_per_atom": 95, "magnetic_order": "none"}, "notes_on_the_results": {"notes": ["The plasma frequency is 4.19 eV along b, 3.43 at 3° from c and 2.60 at 3° from the normal to the bc plane, with a root mean square of 3.46. On their own k-mesh, these sums have 0.36 states per eV and atom at the Fermi level.", "The resistivity times λ is 16.3 × 10⁻¹⁶ Ω m² along b, 21.9 at 6° from c and 34.8 at 6° from the normal to the bc plane, with a harmonic mean of 22.1."]}, "run_times": {"this_property": ["r²SCAN single point with band energies, 8 runs (12 atoms, 200 k-points): from 10 s (bands at 86 k-points) to 39 s (bands at 921 k-points) on 16 vCPUs, summing to 3.3 min.", "BoltzTraP2, band interpolation and Boltzmann transport, 4 runs (12 atoms): from 4 s (6 bands, 86 irreducible k-points) to 16 s (7 bands, 1,842 irreducible k-points) on 4 vCPUs (AMD EPYC), summing to 28 s.", "Together these used 55 vCPU-minutes."]}}